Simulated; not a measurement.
{"formula": "CuNbO3", "space_group": "C2/m", "property": "quasiparticle band gap", "method": {"name": "G₀W₀ from r²SCAN with the DFT code's correction for the incomplete basis, without phonons or spin–orbit coupling, but for the values that name the coupling", "program": "The DFT code, with the basis correction from", "known_error": "In our tests on 40 compounds of Cu, G₀W₀ from r²SCAN with the basis correction and the self-energy's diagonal alone missed 26 measured band gaps by 0.3 eV on average (by 14% in the median) and by 0.8 at worst, and was too wide in 6 and too narrow in 20. It lay from 0.19 eV below to 0.78 eV above the 14 measured optical gaps, which excitons can lower, and differed from them by 7% in the median. Spin–orbit coupling was included in those tests."}, "notes": ["For the gap with spin–orbit coupling, each band edge is moved as the coupling moves it in r²SCAN.", "Excitons absorb light below this gap: by some tens of meV in a covalent semiconductor, by up to several tenths of an eV in an oxide, and by 1 to 4 eV where molecular ions or separate groups, such as NO₂⁻ or VO₄³⁻, hold them.", "Coordinates of k are in the reciprocal axes of the conventional cell.", "The remaining notes are on the crystal's structure and ground state.", "r²SCAN binds monovalent Cu in oxides too weakly against divalent Cu and the metal, by about 0.1 eV for each Cu atom in our test against measurement. So it makes Cu₂O unstable against CuO and Cu, though the real one is stable."], "caution": "Some of these results are doubtful; see the notes after them.", "values": {"band_gap_eV": 2.29, "gap_type": "indirect, but nearly direct", "valence_top_at": "Γ", "conduction_bottom_at": "zone-boundary point k = (0.5, 0.5, −0.5)", "least_direct_gap_eV": 2.31, "least_direct_gap_at": "near k = (0, 0.53, 0)", "numerical_error_eV": 0.25, "quasiparticle_weight_at_valence_top": 0.66, "quasiparticle_weight_at_conduction_bottom": 0.75, "gap_between_the_same_states_in_r²SCAN_eV": 1.25, "gap_between_the_same_states_with_bare_exchange_eV": 12.7, "band_gap_with_spin_orbit_eV": 2.28, "least_direct_gap_with_spin_orbit_eV": 2.3}, "measured": ["Measured: band gap 2.0 eV (approximate value).", "Measured: band gap 2.0 eV.", "Measured: smallest direct gap 2.09 eV (powder, diffuse reflectance)."], "structure": {"cell": {"a": 9.545, "b": 8.549, "c": 6.746, "beta": 90.47}, "sites": [["Cu", "4g", 0, 0.1536, 0], ["Cu", "4i", 0.2184, 0, 0.2057], ["Nb", "4h", 0, 0.2015, 0.5], ["Nb", "4i", 0.2519, 0, 0.7297], ["O", "4i", 0.1287, 0, 0.4435], ["O", "4i", 0.3161, 0, 0.9803], ["O", "8j", 0.0956, 0.1636, 0.761], ["O", "8j", 0.131, 0.3381, 0.3913]], "relaxed_in": "r²SCAN", "starting_structure": "a measured one from the Crystallography Open Database"}, "ground_state": {"method": "r²SCAN", "program": "dft", "energy_above_hull_meV_per_atom": 32, "band_gap_eV": 1.23, "magnetic_order": "none"}, "notes_on_the_results": {"notes": ["Other k-points, in another valley or along a flat band, lie so near an edge in energy that whether the gap is direct is too close to tell. Taken at face value, the valence band is 0.01 eV lower at the zone-boundary point k = (1, 0, −0.5) than at Γ, and the conduction band is about as high at a point near k = (0, 0.58, 0) as at the zone-boundary point k = (0.5, 0.5, −0.5).", "In r²SCAN the conduction-band bottom is at a point near k = (0, 0.58, 0), where G₀W₀'s band is too near its own bottom to tell which is lower.", "On 27 k-points, with the screening and the empty bands cut off at 100 eV, G₀W₀'s gap is an unconverged 2.08 eV between the final edge states. Extrapolating the mesh, from 12 and 27 points, changes that by −0.01 eV. The DFT code's own correction for the incomplete basis, taken from two further runs on that finer mesh, one without it and one with it and with the program's own choice of bands and screening cutoff, changes it by +0.22 eV. An edge lies between the mesh's points, where the correction is interpolated. The numerical error is about ±0.25 eV, mostly from the basis. The basis's share of that error isn't measured for this crystal, but is taken as 40% of the correction, and at least 0.25 eV.", "The compact d levels of Cu converge very slowly with the basis in GW, so where they form a band edge, the gap rests on the DFT code's correction for that basis, and may be off by a few tenths of an eV.", "Spin–orbit coupling changes r²SCAN's gap by under 0.02 eV.", "As is usual, this G₀W₀ takes only the self-energy's diagonal, and linearises the quasiparticle equation. The weights Z are from the runs without the basis correction.", "The DFT code gives the quasiparticle levels and their correction for the basis, and our own scripts extrapolate them in k-points and interpolate them onto a denser mesh of k-points."]}, "run_times": {"this_property": ["G₀W₀@r²SCAN quasiparticle energies with their ground state (20 atoms, 12 k-points, 725 bands, 100 eV screening cutoff): 78 s on 4 vCPUs (AMD EPYC).", "G₀W₀@r²SCAN quasiparticle energies with their ground state (20 atoms, 3×3×3 k-mesh, 725 bands, 100 eV screening cutoff): 29 s on 16 vCPUs (AMD EPYC).", "r²SCAN single point with band energies, 2 runs (20 atoms, 36 k-points): 13 s (bands at 2 k-points) and 19 s (bands at 10 k-points) on 4 vCPUs (AMD EPYC).", "G₀W₀@r²SCAN quasiparticle energies without the basis correction, with their ground state (20 atoms, 3×3×3 k-mesh, 725 bands, 100 eV screening cutoff): 90 s on 4 vCPUs (Intel Xeon).", "G₀W₀@r²SCAN quasiparticle energies with the basis correction, with their ground state (20 atoms, 3×3×3 k-mesh, 481 bands, 100 eV screening cutoff): 94 s on 4 vCPUs (Intel Xeon).", "r²SCAN+SOC single point with band energies (20 atoms, 36 k-points, with a search for the band edges over many further k-points): 27 s on 16 vCPUs (AMD EPYC).", "Together these used 35 vCPU-minutes."]}}